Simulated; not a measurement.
{"formula": "CuAg14Ge", "space_group": "Amm2", "property": "plasma frequency and Fermi velocity", "method": {"name": "r²SCAN", "program": "The DFT code and BoltzTraP2 26.3.1", "known_error": "In our tests on 28 metals, its plasma frequencies missed the measured ones by 13% in the median and were mostly too high, most of all in the magnets Fe and FeSn, at 1.7 and 2.6 times the measured."}, "notes": ["BoltzTraP2 interpolated the bands from 2496 irreducible k-points. The sums over the Fermi surface are at 300 K, without spin–orbit coupling. The plasma frequency is Drude's, unscreened. All electrons are taken to have one mean free path λ, which isn't calculated. Correlations that make electrons heavier are left out."], "structure": {"cell": {"a": 9.406, "b": 5.771, "c": 9.996}, "sites": [["Cu", "2a", 0, 0, 0], ["Ag", "2b", 0.5, 0, 0.1647], ["Ag", "2b", 0.5, 0, 0.665], ["Ag", "4c", 0.2476, 0, 0.8341], ["Ag", "4c", 0.2514, 0, 0.3323], ["Ag", "4d", 0, 0.2493, 0.2532], ["Ag", "4e", 0.5, 0.2496, 0.9165], ["Ag", "8f", 0.2433, 0.2475, 0.0815], ["Ge", "2a", 0, 0, 0.5008]], "relaxed_in": "r²SCAN", "starting_structure": "a calculated one from the Alexandria database"}, "values": {"plasma_frequency_eV": 6.13, "rms_fermi_velocity_1e5_m_per_s": 9.1, "resistivity_times_mean_free_path_1e-16_ohm_m2": 13.0, "lowest_plasma_frequency_eV": 5.89, "highest_plasma_frequency_eV": 6.35, "resistivity_times_mean_free_path_along_best_axis_1e-16_ohm_m2": 12.4, "resistivity_times_mean_free_path_along_worst_axis_1e-16_ohm_m2": 13.8}, "ground_state": {"method": "r²SCAN", "program": "dft", "energy_above_hull_meV_per_atom": 59, "magnetic_order": "none"}, "notes_on_the_results": {"notes": ["The plasma frequency is 6.35 eV along a, 6.14 along b and 5.89 along c, with a root mean square of 6.13. On their own k-mesh, these sums have 0.29 states per eV and atom at the Fermi level.", "The resistivity times λ is 12.4 × 10⁻¹⁶ Ω m² along a, 12.9 along b and 13.8 along c, with a harmonic mean of 13.0."]}, "run_times": {"this_property": ["r²SCAN single point with band energies, 14 runs (16 atoms, 180 k-points): from 31 s (bands at 63 k-points) to 2.9 min (bands at 320 k-points) on 16 vCPUs (Intel Xeon), summing to 27 min.", "BoltzTraP2, band interpolation and Boltzmann transport, 5 runs (16 atoms, 5 bands): from 9 s (63 irreducible k-points) to 49 s (2,496 irreducible k-points) on 4 vCPUs (AMD EPYC), summing to 2.1 min.", "Together these used 7.2 vCPU-hours."]}}